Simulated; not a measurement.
{"formula": "V2Ni9Rh", "space_group": "P4/mmm", "property": "altermagnetism and spin splitting", "method": {"name": "r²SCAN", "program": "dft", "known_error": "Its classing of a given order agreed with a second analysis for all 137 antiferromagnets in our tests, so it is as sure as the calculated order and structure."}, "caution": "The crystal's structure or ground state is in some doubt; see the notes after the results.", "structure": {"cell": {"a": 3.547, "c": 10.536}, "sites": [["V", "2g", 0, 0, 0.3297], ["Ni", "1c", 0.5, 0.5, 0], ["Ni", "2e", 0, 0.5, 0.5], ["Ni", "2h", 0.5, 0.5, 0.3375], ["Ni", "4i", 0, 0.5, 0.1758], ["Rh", "1a", 0, 0, 0]], "relaxed_in": "r²SCAN", "starting_structure": "a calculated one from the Alexandria database"}, "values": {"is_altermagnet": false, "largest_spin_moment_within_a_sphere_μB": 0.46}, "ground_state": {"method": "r²SCAN", "program": "dft", "energy_above_hull_meV_per_atom": 76, "magnetic_order": "antiferromagnetic", "kind_of_order_is_decided_in_this_method": false}, "notes_on_the_results": {"notes": ["In the calculated order, spins are opposed in half of the Ni1–Ni1 pairs at 3.55 Å and in all at 5.02 Å. An element's sites are numbered as they come in the structure. The real crystal's pattern can be another.", "It isn't an altermagnet, since a translation takes one spin's atoms to the other's, which makes the two spins' bands the same at every k-point. None of the orders that were searched is one.", "The remaining notes are on the crystal's structure and ground state.", "The magnetic order is undecided, since the lowest states are too close to rank with confidence. DFT often gives a metal weak moments that the real one lacks, so this one's may not be real."]}}